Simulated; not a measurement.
{"formula": "C6H9GdO9", "space_group": "P2_1", "property": "Bader charges", "method": {"name": "r²SCAN+rVV10, with Bader's analysis of the density", "program": "our DFT code", "known_error": "In our tests on over 100 crystals, our DFT code's and VASP's mean charges of an element differed by 0.01 e in the median, and by about 0.3 e at most, in perchlorates, where our DFT code's match a calculation with all the electrons."}, "notes": ["Sites are numbered by element in the order of the structure's list, and are given only where an element's atoms differ by 0.05 e or more.", "A Bader charge is not an oxidation state: in a salt it's usually smaller, and in an alloy it also counts how the atoms share the space.", "Our own script averages the atoms' charges, and gives any maximum of the density on a bond between two like atoms of a non-metal or metalloid to those atoms.", "The remaining notes are on the crystal's structure and ground state.", "The gap in r²SCAN+rVV10 is typically 20 to 30% too narrow, by our tests.", "r²SCAN+rVV10 can choose the wrong magnetic order, or give one to a crystal that really has none."], "caution": "The crystal's structure or ground state is in some doubt; see the notes after the results.", "structure": {"cell": {"a": 8.016, "b": 7.887, "c": 8.386, "beta": 117.45}, "sites": [["Gd", "2a", 0.1587, 0, 0.3149], ["H", "2a", 0.1314, 0.8368, 0.6175], ["H", "2a", 0.1279, 0.7131, 0.966], ["H", "2a", 0.1407, 0.0147, 0.8169], ["H", "2a", 0.2733, 0.4923, 0.6189], ["H", "2a", 0.3495, 0.5571, 0.1739], ["H", "2a", 0.3562, 0.0944, 0.8407], ["H", "2a", 0.3568, 0.4269, 0.0057], ["H", "2a", 0.43, 0.6513, 0.7511], ["H", "2a", 0.4857, 0.8227, 0.3252], ["C", "2a", 0.1154, 0.2075, 0.6301], ["C", "2a", 0.1408, 0.3632, 0.0741], ["C", "2a", 0.2152, 0.0547, 0.7418], ["C", "2a", 0.2632, 0.4942, 0.046], ["C", "2a", 0.404, 0.636, 0.4902], ["C", "2a", 0.4087, 0.5511, 0.6535], ["O", "2a", 0.0364, 0.8775, 0.0197], ["O", "2a", 0.0559, 0.2013, 0.4613], ["O", "2a", 0.0986, 0.3338, 0.7111], ["O", "2a", 0.155, 0.6126, 0.9103], ["O", "2a", 0.2204, 0.249, 0.1876], ["O", "2a", 0.2291, 0.9217, 0.6355], ["O", "2a", 0.2564, 0.7135, 0.3878], ["O", "2a", 0.4408, 0.9329, 0.2667], ["O", "2a", 0.4523, 0.1278, 0.5355]], "relaxed_in": "r²SCAN+rVV10", "starting_structure": "a measured one from the Crystallography Open Database"}, "values": {"mean_charges_e": {"Gd": 2.3, "H": 0.27, "C": 1.1, "O": -1.26}, "charges_of_unlike_sites_e": {"H1": 0.64, "H2": 0.64, "H3": 0.09, "H4": 0.1, "H5": 0.09, "H6": 0.06, "H7": 0.07, "H8": 0.09, "H9": 0.62, "C1": 1.73, "C2": 1.72, "C3": 0.5, "C4": 0.5, "C5": 1.71, "C6": 0.47, "O1": -1.28, "O2": -1.28, "O3": -1.3, "O4": -1.21, "O5": -1.3, "O6": -1.2, "O7": -1.3, "O8": -1.19, "O9": -1.28}, "mean_basin_volumes_Å3": {"Gd": 13.7, "H": 4.8, "C": 6.3, "O": 15.1}}, "ground_state": {"method": "r²SCAN+rVV10", "program": "our DFT code", "energy_above_hull_meV_per_atom": 134, "magnetic_order": "ferromagnetic", "kind_of_order_is_decided_in_this_method": false}, "notes_on_the_results": {"notes": ["The remaining notes are on the crystal's structure and ground state.", "The magnetic order is undecided, since the lowest states are too close to rank with confidence.", "The gap depends on the order: in r²SCAN+rVV10 and on the same k-points, another state, with opposed spins and no net moment, has a gap that is 0.06 eV wider."]}, "run_times": {"this_property": ["Our DFT code, r²SCAN+rVV10 single point with Bader charges (50 atoms, 90 k-points, spin-polarised): 2.7 min on 16 vCPUs (AMD EPYC)."]}}